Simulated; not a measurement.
{"formula": "GaF3", "space_group": "Pnma", "property": "band gap", "method": {"name": "HSE06, without phonons or spin–orbit coupling, but for the values that name the coupling", "program": "dft"}, "structure": {"cell": {"a": 5.217, "b": 7.247, "c": 5.004}, "sites": [["Ga", "4a", 0, 0, 0], ["F", "4c", 0.0214, 0.25, 0.106], ["F", "8d", 0.1989, 0.0524, 0.6941]], "relaxed_in": "r²SCAN", "starting_structure": "a calculated one from the Open Quantum Materials Database"}, "values": {"band_gap_eV": 7.71, "gap_type": "direct", "valence_top_at": "Γ", "conduction_bottom_at": "Γ", "least_direct_gap_eV": 7.71, "band_gap_with_spin_orbit_eV": 7.7}, "measured": ["Measured on GaF3 (rhombohedral, R-3c): band gap 9.6 eV.", "Measured on GaF3 (R-3c): band gap 9.8 eV."], "ground_state": {"method": "r²SCAN", "program": "dft", "energy_above_hull_meV_per_atom": 0, "band_gap_eV": 6.18, "magnetic_order": "none"}, "notes_on_the_results": {"notes": ["The gap with spin–orbit coupling is HSE06's, less the 0.01 eV that the coupling takes from the gap in r²SCAN on this structure.", "The remaining notes are on the crystal's structure and ground state.", "The crystal's relaxation began in space group Pna2_1 with 16 atoms in the primitive cell, and ended within 0.03 Å of the higher symmetry of space group Pnma."], "on_the_method": {"known_error": "In our tests on 19 halides to which it gave over 6 eV, HSE06 was 2 eV narrower than the measured gap on average."}}, "run_times": {"this_property": ["HSE06 single point with band energies (16 atoms, 36 k-points, bands at 7 k-points): 21 s on 16 vCPUs (Intel Xeon).", "r²SCAN+SOC single point with band energies (16 atoms, 72 k-points, with a search for the band edges over many further k-points): 15 s on 16 vCPUs (Intel Xeon).", "Together these used 9.6 vCPU-minutes.", "Of these, the runs added for a study of the band edges with spin–orbit coupling (methods run: r²SCAN+SOC) used 4.0 vCPU-minutes.", "A calculation may also rest on runs that weren't added for it."]}}